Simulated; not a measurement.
{"material": "amorphous Al₀.₉Nb₀.₁O₁.₆ on GaN", "family": "amorphous insulators on GaN and silicon carbide", "design": {"channel": "GaN", "host": "Al", "guest": "Nb", "share": 0.1, "nitrogen": 0}, "what": "one periodic stack of amorphous Al₀.₉Nb₀.₁O₁.₆ and GaN(0001), with two interfaces", "formula": "Al43Ga120Nb5H18N120O86", "method": "Quenched from the melt with the learned potential PET-MAD, and partly relaxed in r²SCAN with the channel's inner planes held. The barriers use this stack's line-up, HSE06 edges for the channel, and dielectric-dependent PBE0 edges for the vibrating glass. The channel is two mirrored halves, whose backs are capped with hydrogen and face each other across a gap.", "check_against_measurements": {"summary": "Barriers for holes were compared with 18 photoemission values from three groups, mostly of simple oxides on GaN. A change of insulator within one group's values was 0.63 eV off, against 1.03 eV for predicting no change, but among the metal oxides alone it was hardly better than predicting no change. Barriers for electrons failed the same check (1.6 eV off, no better than no change), and oxynitrides, the interface's own dipole and the other properties are unchecked.", "properties": {"barrier for holes": {"bar": "missed, with an error in a change of 0.63 eV, where 0.5 was allowed and predicting no change gives 1.03", "least_change_taken_as_resolved": "0.65 eV"}}, "failed": {"barrier for electrons": "an error in a change of 1.63 eV, against a bar of 0.50 and 1.60 for predicting no change"}}, "known_limit": "Against 12 measured cases on GaN and SiC, ten of this method's conduction edges were within about 0.8 eV, as often high as low. MgO's was about 3 eV too low, and that of an oxide of Al and Ti 1.5 eV too high. So a change in the barrier for electrons between insulators was no better than predicting none.", "caveats": ["By our own rule, a cell is partly crystallised if its cations' strongest Bragg peak is over half a perfect crystal's. Glassy ones have 0.15 to 0.4 of it, and some lie between.", "The hybrid's gaps of these glasses can miss those of real films by about 2 eV either way. Silica's is 9.9 eV against a measured 8.9 (Afanas'ev and Stesmans, 2000), and MgO's barriers on GaN are 2.3 eV for holes and 0.1 for electrons, against a measured 1.2 and 2.8 (Supardan and colleagues, 2019)."], "against_photoemission": "This very pair wasn't compared. In the check's Al₂O₃ on GaN, the insulator's conduction edge over the channel's valence edge is 0.13 eV above the median of 3 series of measurements (whose values span 0.8 eV), and the barrier for holes is within 0.1 eV of the median of 2 series of measurements (whose values span 0.8 eV). This design may miss by another amount.", "quench_ps": 13.8, "partly_crystallised": false, "strongest_bragg_peak_of_the_cations": 0.179, "barriers_ev": {"electrons": 2.897, "holes": 0.872}, "r2scan_gap_at_one_k_point_ev": 1.483, "largest_force_left_ev_angstrom": 0.082, "structure_from_learned_potential": {"lattice_angstrom": [[9.567, 5.524, 0.0], [-9.567, 5.524, 0.0], [0.0, 0.0, 45.943]], "sites_fractional": [["Ga", 0.0038, 0.5005, 0.6102], ["Ga", 0.1568, 0.8274, 0.6135], ["Ga", 0.0011, 0.0015, 0.6118], ["Ga", 0.1756, 0.3368, 0.6097], ["Ga", 0.3315, 0.6664, 0.6108], ["Ga", 0.3404, 0.1696, 0.6108], ["Ga", 0.503, 0.5007, 0.6075], ["Ga", 0.6618, 0.8327, 0.6104], ["Ga", 0.5, 0.9994, 0.6118], ["Ga", 0.6717, 0.3306, 0.6115], ["Ga", 0.831, 0.6702, 0.6095], ["Ga", 0.8321, 0.1606, 0.609], ["N", 0.1659, 0.6684, 0.597], ["N", 0.3288, 0.9956, 0.5991], ["N", 0.1717, 0.1678, 0.5974], ["N", 0.3371, 0.5046, 0.5953], ["N", 0.4968, 0.8338, 0.5967], ["N", 0.5073, 0.3339, 0.5959], ["N", 0.666, 0.6696, 0.5954], ["N", 0.8316, 0.9947, 0.5965], ["N", 0.6658, 0.1628, 0.596], ["N", 0.8353, 0.502, 0.5982], ["N", 0.9987, 0.8353, 0.5966], ["N", 0.0031, 0.3309, 0.5967], ["Ga", 0.1668, 0.6675, 0.5544], ["Ga", 0.3323, 0.9988, 0.5553], ["Ga", 0.1673, 0.1666, 0.5545], ["Ga", 0.3336, 0.5011, 0.5534], ["Ga", 0.4996, 0.8335, 0.5543], ["Ga", 0.5011, 0.3329, 0.5538], ["Ga", 0.6668, 0.6677, 0.5534], ["Ga", 0.8333, 0.9988, 0.5541], ["Ga", 0.666, 0.1658, 0.554], ["Ga", 0.8333, 0.4999, 0.5546], ["Ga", 0.0005, 0.8341, 0.5544], ["Ga", 0.0006, 0.333, 0.5541], ["N", 0.0, 0.5, 0.5402], ["N", 0.1667, 0.8333, 0.5402], ["N", 0.0, 0.0, 0.5402], ["N", 0.1667, 0.3333, 0.5402], ["N", 0.3333, 0.6667, 0.5402], ["N", 0.3333, 0.1667, 0.5402], ["N", 0.5, 0.5, 0.5402], ["N", 0.6667, 0.8333, 0.5402], ["N", 0.5, 0.0, 0.5402], ["N", 0.6667, 0.3333, 0.5402], ["N", 0.8333, 0.6667, 0.5402], ["N", 0.8333, 0.1667, 0.5402], ["Ga", 0.0, 0.5, 0.4976], ["Ga", 0.1667, 0.8333, 0.4976], ["Ga", 0.0, 0.0, 0.4976], ["Ga", 0.1667, 0.3333, 0.4976], ["Ga", 0.3333, 0.6667, 0.4976], ["Ga", 0.3333, 0.1667, 0.4976], ["Ga", 0.5, 0.5, 0.4976], ["Ga", 0.6667, 0.8333, 0.4976], ["Ga", 0.5, 0.0, 0.4976], ["Ga", 0.6667, 0.3333, 0.4976], ["Ga", 0.8333, 0.6667, 0.4976], ["Ga", 0.8333, 0.1667, 0.4976], ["N", 0.1667, 0.6667, 0.4837], ["N", 0.3333, 1.0, 0.4837], ["N", 0.1667, 0.1667, 0.4837], ["N", 0.3333, 0.5, 0.4837], ["N", 0.5, 0.8333, 0.4837], ["N", 0.5, 0.3333, 0.4837], ["N", 0.6667, 0.6667, 0.4837], ["N", 0.8333, 1.0, 0.4837], ["N", 0.6667, 0.1667, 0.4837], ["N", 0.8333, 0.5, 0.4837], ["N", 0.0, 0.8333, 0.4837], ["N", 1.0, 0.3333, 0.4837], ["Ga", 0.1667, 0.6667, 0.4411], ["Ga", 0.3333, 1.0, 0.4411], ["Ga", 0.1667, 0.1667, 0.4411], ["Ga", 0.3333, 0.5, 0.4411], ["Ga", 0.5, 0.8333, 0.4411], ["Ga", 0.5, 0.3333, 0.4411], ["Ga", 0.6667, 0.6667, 0.4411], ["Ga", 0.8333, 1.0, 0.4411], ["Ga", 0.6667, 0.1667, 0.4411], ["Ga", 0.8333, 0.5, 0.4411], ["Ga", 0.0, 0.8333, 0.4411], ["Ga", 1.0, 0.3333, 0.4411], ["N", 0.0, 0.5, 0.4272], ["N", 0.1667, 0.8333, 0.4272], ["N", 0.0, 0.0, 0.4272], ["N", 0.1667, 0.3333, 0.4272], ["N", 0.3333, 0.6667, 0.4272], ["N", 0.3333, 0.1667, 0.4272], ["N", 0.5, 0.5, 0.4272], ["N", 0.6667, 0.8333, 0.4272], ["N", 0.5, 0.0, 0.4272], ["N", 0.6667, 0.3333, 0.4272], ["N", 0.8333, 0.6667, 0.4272], ["N", 0.8333, 0.1667, 0.4272], ["Ga", 0.0, 0.5, 0.3846], ["Ga", 0.1667, 0.8333, 0.3846], ["Ga", 0.0, 0.0, 0.3846], ["Ga", 0.1667, 0.3333, 0.3846], ["Ga", 0.3333, 0.6667, 0.3846], ["Ga", 0.3333, 0.1667, 0.3846], ["Ga", 0.5, 0.5, 0.3846], ["Ga", 0.6667, 0.8333, 0.3846], ["Ga", 0.5, 0.0, 0.3846], ["Ga", 0.6667, 0.3333, 0.3846], ["Ga", 0.8333, 0.6667, 0.3846], ["Ga", 0.8333, 0.1667, 0.3846], ["N", 0.1667, 0.6667, 0.3706], ["N", 0.3333, 1.0, 0.3706], ["N", 0.1667, 0.1667, 0.3706], ["N", 0.3333, 0.5, 0.3706], ["N", 0.5, 0.8333, 0.3706], ["N", 0.5, 0.3333, 0.3706], ["N", 0.6667, 0.6667, 0.3706], ["N", 0.8333, 1.0, 0.3706], ["N", 0.6667, 0.1667, 0.3706], ["N", 0.8333, 0.5, 0.3706], ["N", 0.0, 0.8333, 0.3706], ["N", 1.0, 0.3333, 0.3706], ["H", 0.3333, 1.0, 0.3484], ["H", 0.1667, 0.1667, 0.3484], ["H", 0.3333, 0.5, 0.3484], ["H", 0.5, 0.8333, 0.3484], ["H", 0.6667, 0.6667, 0.3484], ["H", 0.6667, 0.1667, 0.3484], ["H", 0.8333, 0.5, 0.3484], ["H", 0.0, 0.8333, 0.3484], ["H", 1.0, 0.3333, 0.3484], ["Ga", 0.0047, 0.5045, 0.0005], ["Ga", 0.1751, 0.8384, 0.0018], ["Ga", 0.0071, 0.0078, 0.001], ["Ga", 0.1727, 0.3357, 0.9995], ["Ga", 0.3365, 0.6697, 0.0074], ["Ga", 0.3416, 0.1651, 0.0009], ["Ga", 0.5062, 0.4953, 0.9981], ["Ga", 0.6726, 0.8366, 0.9985], ["Ga", 0.5044, 0.0037, 0.0008], ["Ga", 0.6766, 0.3371, 0.0023], ["Ga", 0.8451, 0.6738, 0.999], ["Ga", 0.8387, 0.172, 0.0005], ["N", 0.1694, 0.6651, 0.016], ["N", 0.3405, 0.9997, 0.0159], ["N", 0.1749, 0.1715, 0.0138], ["N", 0.3409, 0.5019, 0.0122], ["N", 0.5062, 0.833, 0.0145], ["N", 0.5084, 0.3365, 0.0149], ["N", 0.6712, 0.6669, 0.0113], ["N", 0.8359, 0.0032, 0.0137], ["N", 0.6733, 0.1696, 0.0149], ["N", 0.84, 0.5076, 0.0146], ["N", 0.0061, 0.8409, 0.0145], ["N", 0.0085, 0.3388, 0.014], ["Ga", 0.1653, 0.6662, 0.058], ["Ga", 0.3343, 0.0, 0.0574], ["Ga", 0.1678, 0.1669, 0.0565], ["Ga", 0.3343, 0.4983, 0.0568], ["Ga", 0.5026, 0.835, 0.0574], ["Ga", 0.5011, 0.3337, 0.0568], ["Ga", 0.6674, 0.6664, 0.0554], ["Ga", 0.8336, 0.0005, 0.0564], ["Ga", 0.6677, 0.1672, 0.057], ["Ga", 0.8341, 0.5014, 0.0569], ["Ga", 0.0004, 0.8342, 0.0567], ["Ga", 0.0011, 0.3342, 0.0565], ["N", 0.0, 0.5, 0.0705], ["N", 0.1667, 0.8333, 0.0705], ["N", 0.0, 0.0, 0.0705], ["N", 0.1667, 0.3333, 0.0705], ["N", 0.3333, 0.6667, 0.0705], ["N", 0.3333, 0.1667, 0.0705], ["N", 0.5, 0.5, 0.0705], ["N", 0.6667, 0.8333, 0.0705], ["N", 0.5, 0.0, 0.0705], ["N", 0.6667, 0.3333, 0.0705], ["N", 0.8333, 0.6667, 0.0705], ["N", 0.8333, 0.1667, 0.0705], ["Ga", 0.0, 0.5, 0.1131], ["Ga", 0.1667, 0.8333, 0.1131], ["Ga", 0.0, 0.0, 0.1131], ["Ga", 0.1667, 0.3333, 0.1131], ["Ga", 0.3333, 0.6667, 0.1131], ["Ga", 0.3333, 0.1667, 0.1131], ["Ga", 0.5, 0.5, 0.1131], ["Ga", 0.6667, 0.8333, 0.1131], ["Ga", 0.5, 0.0, 0.1131], ["Ga", 0.6667, 0.3333, 0.1131], ["Ga", 0.8333, 0.6667, 0.1131], ["Ga", 0.8333, 0.1667, 0.1131], ["N", 0.1667, 0.6667, 0.127], ["N", 0.3333, 1.0, 0.127], ["N", 0.1667, 0.1667, 0.127], ["N", 0.3333, 0.5, 0.127], ["N", 0.5, 0.8333, 0.127], ["N", 0.5, 0.3333, 0.127], ["N", 0.6667, 0.6667, 0.127], ["N", 0.8333, 1.0, 0.127], ["N", 0.6667, 0.1667, 0.127], ["N", 0.8333, 0.5, 0.127], ["N", 0.0, 0.8333, 0.127], ["N", 1.0, 0.3333, 0.127], ["Ga", 0.1667, 0.6667, 0.1696], ["Ga", 0.3333, 1.0, 0.1696], ["Ga", 0.1667, 0.1667, 0.1696], ["Ga", 0.3333, 0.5, 0.1696], ["Ga", 0.5, 0.8333, 0.1696], ["Ga", 0.5, 0.3333, 0.1696], ["Ga", 0.6667, 0.6667, 0.1696], ["Ga", 0.8333, 1.0, 0.1696], ["Ga", 0.6667, 0.1667, 0.1696], ["Ga", 0.8333, 0.5, 0.1696], ["Ga", 0.0, 0.8333, 0.1696], ["Ga", 1.0, 0.3333, 0.1696], ["N", 0.0, 0.5, 0.1835], ["N", 0.1667, 0.8333, 0.1835], ["N", 0.0, 0.0, 0.1835], ["N", 0.1667, 0.3333, 0.1835], ["N", 0.3333, 0.6667, 0.1835], ["N", 0.3333, 0.1667, 0.1835], ["N", 0.5, 0.5, 0.1835], ["N", 0.6667, 0.8333, 0.1835], ["N", 0.5, 0.0, 0.1835], ["N", 0.6667, 0.3333, 0.1835], ["N", 0.8333, 0.6667, 0.1835], ["N", 0.8333, 0.1667, 0.1835], ["Ga", 0.0, 0.5, 0.2261], ["Ga", 0.1667, 0.8333, 0.2261], ["Ga", 0.0, 0.0, 0.2261], ["Ga", 0.1667, 0.3333, 0.2261], ["Ga", 0.3333, 0.6667, 0.2261], ["Ga", 0.3333, 0.1667, 0.2261], ["Ga", 0.5, 0.5, 0.2261], ["Ga", 0.6667, 0.8333, 0.2261], ["Ga", 0.5, 0.0, 0.2261], ["Ga", 0.6667, 0.3333, 0.2261], ["Ga", 0.8333, 0.6667, 0.2261], ["Ga", 0.8333, 0.1667, 0.2261], ["N", 0.1667, 0.6667, 0.2401], ["N", 0.3333, 1.0, 0.2401], ["N", 0.1667, 0.1667, 0.2401], ["N", 0.3333, 0.5, 0.2401], ["N", 0.5, 0.8333, 0.2401], ["N", 0.5, 0.3333, 0.2401], ["N", 0.6667, 0.6667, 0.2401], ["N", 0.8333, 1.0, 0.2401], ["N", 0.6667, 0.1667, 0.2401], ["N", 0.8333, 0.5, 0.2401], ["N", 0.0, 0.8333, 0.2401], ["N", 1.0, 0.3333, 0.2401], ["H", 0.3333, 1.0, 0.2623], ["H", 0.1667, 0.1667, 0.2623], ["H", 0.3333, 0.5, 0.2623], ["H", 0.5, 0.8333, 0.2623], ["H", 0.6667, 0.6667, 0.2623], ["H", 0.6667, 0.1667, 0.2623], ["H", 0.8333, 0.5, 0.2623], ["H", 0.0, 0.8333, 0.2623], ["H", 1.0, 0.3333, 0.2623], ["Nb", 0.5941, 0.5979, 0.8279], ["Al", 0.4239, 0.2263, 0.7213], ["O", 0.8706, 0.9739, 0.8599], ["O", 0.4029, 0.5882, 0.7416], ["O", 0.9577, 0.887, 0.8133], ["O", 0.8349, 0.3209, 0.7024], ["Al", 0.6749, 0.2304, 0.7648], ["Al", 0.929, 0.2371, 0.7207], ["O", 0.3191, 0.3484, 0.7573], ["O", 0.4803, 0.4383, 0.9582], ["O", 0.0082, 0.5841, 0.7763], ["O", 0.3957, 0.0756, 0.6967], ["O", 0.56, 0.6105, 0.6986], ["O", 0.7978, 0.6941, 0.649], ["Al", 0.4164, 0.7449, 0.7887], ["O", 0.882, 0.2191, 0.9608], ["Al", 0.8676, 0.3147, 0.6652], ["Al", 0.3345, 0.4056, 0.935], ["O", 0.6924, 0.3378, 0.9613], ["O", 0.8879, 0.8804, 0.9081], ["O", 0.8829, 0.5912, 0.6979], ["Al", 0.5018, 0.0303, 0.8174], ["Al", 0.3198, 0.6953, 0.7262], ["O", 0.5839, 0.3217, 0.699], ["O", 0.1801, 0.8073, 0.9646], ["O", 0.4149, 0.1247, 0.8108], ["O", 0.671, 0.7881, 0.8212], ["O", 0.1627, 0.0543, 0.882], ["O", 0.5579, 0.9878, 0.9647], ["O", 0.4726, 0.5639, 0.8603], ["O", 0.8173, 0.0638, 0.8019], ["O", 0.9985, 0.1766, 0.9059], ["O", 0.6132, 0.8032, 0.6508], ["O", 0.0944, 0.3249, 0.7396], ["Al", 0.1404, 0.2378, 0.7698], ["O", 0.076, 0.7368, 0.84], ["Al", 0.7583, 0.4224, 0.7124], ["O", 0.3176, 0.6685, 0.6514], ["O", 0.363, 0.5351, 0.9106], ["O", 0.7836, 0.5865, 0.8104], ["Al", 0.935, 0.9402, 0.729], ["O", 0.9852, 0.8159, 0.754], ["Al", 0.0111, 0.188, 0.9439], ["O", 0.0129, 0.4733, 0.6498], ["Al", 0.3543, 0.2489, 0.8219], ["O", 0.1546, 0.4193, 0.8737], ["O", 0.3381, 0.3247, 0.7022], ["Nb", 0.946, 0.7608, 0.6796], ["Al", 0.2726, 0.4186, 0.7244], ["O", 0.9766, 0.5138, 0.9608], ["O", 0.6987, 0.0704, 0.9123], ["O", 0.0974, 0.7178, 0.9103], ["O", 0.0713, 0.9218, 0.7023], ["O", 0.0288, 0.3027, 0.6823], ["Al", 0.4526, 0.4998, 0.773], ["O", 0.1029, 0.3455, 0.7943], ["O", 0.1686, 0.5551, 0.8221], ["Al", 0.7085, 0.0026, 0.7676], ["Al", 0.7619, 0.8131, 0.8792], ["Al", 0.7902, 0.1946, 0.8222], ["O", 0.7721, 0.8985, 0.7479], ["O", 0.4944, 0.421, 0.806], ["Al", 0.1672, 0.4815, 0.668], ["O", 0.1769, 0.3264, 0.9579], ["O", 0.5464, 0.8319, 0.7627], ["Al", 0.1109, 0.7576, 0.7592], ["Al", 0.8373, 0.9425, 0.8219], ["O", 0.5237, 0.2653, 0.9121], ["Al", 0.8473, 0.3498, 0.9434], ["Al", 0.5218, 0.1769, 0.6696], ["Al", 0.9592, 0.1224, 0.6707], ["O", 0.8904, 0.7183, 0.9585], ["O", 0.2664, 0.0846, 0.7393], ["Al", 0.239, 0.9565, 0.7133], ["O", 0.7722, 0.6867, 0.8579], ["Al", 0.8665, 0.8562, 0.9451], ["O", 0.694, 0.2931, 0.6507], ["Al", 0.1268, 0.3784, 0.8338], ["Al", 0.3086, 0.4057, 0.8762], ["Al", 0.5237, 0.2975, 0.9479], ["Al", 0.3755, 0.3569, 0.6649], ["Al", 0.8255, 0.4918, 0.7848], ["O", 0.473, 0.8068, 0.7049], ["O", 0.2083, 0.9089, 0.7818], ["O", 0.3957, 0.2162, 0.65], ["O", 0.4354, 0.2579, 0.8563], ["Al", 0.4281, 0.6867, 0.8899], ["O", 0.8366, 0.1516, 0.6492], ["O", 0.2177, 0.1496, 0.7945], ["O", 0.9887, 0.0265, 0.96], ["O", 0.3829, 0.1574, 0.964], ["Nb", 0.6146, 0.7268, 0.7321], ["O", 0.6254, 0.6055, 0.7581], ["Al", 0.0688, 0.9555, 0.7816], ["O", 0.8994, 0.3654, 0.9086], ["O", 0.2344, 0.3761, 0.6491], ["Nb", 0.5976, 0.9186, 0.9311], ["O", 0.2575, 0.6649, 0.7667], ["O", 0.2312, 0.5395, 0.7034], ["O", 0.4983, 0.9935, 0.6528], ["O", 0.2168, 0.7925, 0.7258], ["O", 0.3839, 0.8387, 0.8167], ["O", 0.3078, 0.723, 0.8708], ["O", 0.7847, 0.166, 0.7474], ["O", 0.4416, 0.6069, 0.8012], ["Al", 0.0384, 0.6876, 0.9449], ["Nb", 0.3642, 0.1537, 0.8889], ["Al", 0.0044, 0.038, 0.887], ["O", 0.0838, 0.7849, 0.6517], ["Al", 0.2237, 0.7206, 0.8375], ["O", 0.5929, 0.0626, 0.7837], ["O", 0.9197, 0.0756, 0.7072], ["O", 0.6378, 0.0995, 0.8418], ["O", 0.4049, 0.7937, 0.9202], ["O", 0.0026, 0.0159, 0.6511], ["Al", 0.6383, 0.6669, 0.6653], ["Al", 0.2691, 0.8077, 0.9002], ["Al", 0.4715, 0.8242, 0.6669], ["O", 0.505, 0.2111, 0.7553], ["O", 0.3598, 0.984, 0.8912], ["O", 0.8084, 0.7967, 0.7022], ["O", 0.5182, 0.5046, 0.6478], ["O", 0.6115, 0.7915, 0.8958], ["O", 0.0245, 0.062, 0.7597], ["O", 0.3031, 0.2923, 0.9058], ["Al", 0.1202, 0.5131, 0.7849], ["O", 0.9399, 0.2743, 0.8459], ["O", 0.2523, 0.3188, 0.8406], ["Al", 0.3411, 0.0936, 0.7748], ["Al", 0.9187, 0.7242, 0.832], ["Al", 0.9784, 0.3114, 0.8842], ["O", 0.7043, 0.8414, 0.9575], ["O", 0.7549, 0.4161, 0.7505], ["O", 0.7869, 0.3231, 0.7981]]}, "structure_after_r2scan": {"lattice_angstrom": [[9.567, 5.524, 0.0], [-9.567, 5.524, 0.0], [0.0, 0.0, 45.943]], "sites_fractional": [["Ga", 0.9988, 0.4979, 0.6101], ["Ga", 0.1533, 0.8251, 0.6134], ["Ga", 0.9979, 0.0006, 0.6111], ["Ga", 0.1732, 0.3356, 0.6099], ["Ga", 0.328, 0.6641, 0.6111], ["Ga", 0.3361, 0.169, 0.611], ["Ga", 0.5023, 0.501, 0.6091], ["Ga", 0.6579, 0.8308, 0.6114], ["Ga", 0.4969, 0.9976, 0.6122], ["Ga", 0.6662, 0.3281, 0.6118], ["Ga", 0.8278, 0.6687, 0.609], ["Ga", 0.8279, 0.1583, 0.6084], ["N", 0.1623, 0.6658, 0.597], ["N", 0.3259, 0.9948, 0.5993], ["N", 0.1691, 0.1673, 0.597], ["N", 0.3358, 0.5034, 0.5957], ["N", 0.4937, 0.8322, 0.5969], ["N", 0.5039, 0.3337, 0.5961], ["N", 0.6629, 0.6691, 0.5955], ["N", 0.8271, 0.992, 0.5962], ["N", 0.6619, 0.1615, 0.5959], ["N", 0.8309, 0.4994, 0.598], ["N", 0.9964, 0.8339, 0.5965], ["N", 0.0005, 0.3293, 0.5966], ["Ga", 0.1665, 0.6673, 0.5546], ["Ga", 0.332, 0.9988, 0.5555], ["Ga", 0.1672, 0.1668, 0.5545], ["Ga", 0.3339, 0.501, 0.5539], ["Ga", 0.4993, 0.8335, 0.5546], ["Ga", 0.5009, 0.3334, 0.5542], ["Ga", 0.666, 0.6675, 0.5537], ["Ga", 0.8323, 0.9981, 0.5542], ["Ga", 0.6653, 0.1657, 0.5541], ["Ga", 0.8326, 0.4995, 0.5547], ["Ga", 0.0003, 0.834, 0.5544], ["Ga", 0.0006, 0.3328, 0.5542], ["N", 0.0, 0.5, 0.5402], ["N", 0.1667, 0.8333, 0.5402], ["N", 0.0, 0.0, 0.5402], ["N", 0.1667, 0.3333, 0.5402], ["N", 0.3333, 0.6667, 0.5402], ["N", 0.3333, 0.1667, 0.5402], ["N", 0.5, 0.5, 0.5402], ["N", 0.6667, 0.8333, 0.5402], ["N", 0.5, 0.0, 0.5402], ["N", 0.6667, 0.3333, 0.5402], ["N", 0.8333, 0.6667, 0.5402], ["N", 0.8333, 0.1667, 0.5402], ["Ga", 0.0, 0.5, 0.4976], ["Ga", 0.1667, 0.8333, 0.4976], ["Ga", 0.0, 0.0, 0.4976], ["Ga", 0.1667, 0.3333, 0.4976], ["Ga", 0.3333, 0.6667, 0.4976], ["Ga", 0.3333, 0.1667, 0.4976], ["Ga", 0.5, 0.5, 0.4976], ["Ga", 0.6667, 0.8333, 0.4976], ["Ga", 0.5, 0.0, 0.4976], ["Ga", 0.6667, 0.3333, 0.4976], ["Ga", 0.8333, 0.6667, 0.4976], ["Ga", 0.8333, 0.1667, 0.4976], ["N", 0.1667, 0.6667, 0.4837], ["N", 0.3333, 1.0, 0.4837], ["N", 0.1667, 0.1667, 0.4837], ["N", 0.3333, 0.5, 0.4837], ["N", 0.5, 0.8333, 0.4837], ["N", 0.5, 0.3333, 0.4837], ["N", 0.6667, 0.6667, 0.4837], ["N", 0.8333, 1.0, 0.4837], ["N", 0.6667, 0.1667, 0.4837], ["N", 0.8333, 0.5, 0.4837], ["N", 0.0, 0.8333, 0.4837], ["N", 1.0, 0.3333, 0.4837], ["Ga", 0.1667, 0.6667, 0.4411], ["Ga", 0.3333, 1.0, 0.4411], ["Ga", 0.1667, 0.1667, 0.4411], ["Ga", 0.3333, 0.5, 0.4411], ["Ga", 0.5, 0.8333, 0.4411], ["Ga", 0.5, 0.3333, 0.4411], ["Ga", 0.6667, 0.6667, 0.4411], ["Ga", 0.8333, 1.0, 0.4411], ["Ga", 0.6667, 0.1667, 0.4411], ["Ga", 0.8333, 0.5, 0.4411], ["Ga", 0.0, 0.8333, 0.4411], ["Ga", 1.0, 0.3333, 0.4411], ["N", 0.0, 0.5, 0.4272], ["N", 0.1667, 0.8333, 0.4272], ["N", 0.0, 0.0, 0.4272], ["N", 0.1667, 0.3333, 0.4272], ["N", 0.3333, 0.6667, 0.4272], ["N", 0.3333, 0.1667, 0.4272], ["N", 0.5, 0.5, 0.4272], ["N", 0.6667, 0.8333, 0.4272], ["N", 0.5, 0.0, 0.4272], ["N", 0.6667, 0.3333, 0.4272], ["N", 0.8333, 0.6667, 0.4272], ["N", 0.8333, 0.1667, 0.4272], ["Ga", 0.0, 0.5, 0.3846], ["Ga", 0.1667, 0.8333, 0.3846], ["Ga", 0.0, 0.0, 0.3846], ["Ga", 0.1667, 0.3333, 0.3846], ["Ga", 0.3333, 0.6667, 0.3846], ["Ga", 0.3333, 0.1667, 0.3846], ["Ga", 0.5, 0.5, 0.3846], ["Ga", 0.6667, 0.8333, 0.3846], ["Ga", 0.5, 0.0, 0.3846], ["Ga", 0.6667, 0.3333, 0.3846], ["Ga", 0.8333, 0.6667, 0.3846], ["Ga", 0.8333, 0.1667, 0.3846], ["N", 0.1667, 0.6667, 0.3706], ["N", 0.3333, 1.0, 0.3706], ["N", 0.1667, 0.1667, 0.3706], ["N", 0.3333, 0.5, 0.3706], ["N", 0.5, 0.8333, 0.3706], ["N", 0.5, 0.3333, 0.3706], ["N", 0.6667, 0.6667, 0.3706], ["N", 0.8333, 1.0, 0.3706], ["N", 0.6667, 0.1667, 0.3706], ["N", 0.8333, 0.5, 0.3706], ["N", 0.0, 0.8333, 0.3706], ["N", 1.0, 0.3333, 0.3706], ["H", 0.3333, 1.0, 0.3484], ["H", 0.1667, 0.1667, 0.3484], ["H", 0.3333, 0.5, 0.3484], ["H", 0.5, 0.8333, 0.3484], ["H", 0.6667, 0.6667, 0.3484], ["H", 0.6667, 0.1667, 0.3484], ["H", 0.8333, 0.5, 0.3484], ["H", 0.0, 0.8333, 0.3484], ["H", 1.0, 0.3333, 0.3484], ["Ga", 0.0014, 0.5041, 0.9998], ["Ga", 0.172, 0.8379, 0.0012], ["Ga", 0.0026, 0.0059, 0.0004], ["Ga", 0.1678, 0.3332, 0.9992], ["Ga", 0.3334, 0.6683, 0.0062], ["Ga", 0.3369, 0.1637, 0.0004], ["Ga", 0.502, 0.4938, 0.9971], ["Ga", 0.6676, 0.8353, 0.9981], ["Ga", 0.5015, 0.0024, 1.0], ["Ga", 0.6716, 0.3362, 0.0013], ["Ga", 0.8407, 0.6726, 0.999], ["Ga", 0.8338, 0.171, 0.0001], ["N", 0.1666, 0.6643, 0.0154], ["N", 0.3378, 0.9991, 0.0156], ["N", 0.1702, 0.1693, 0.0137], ["N", 0.3371, 0.5001, 0.0119], ["N", 0.5026, 0.8319, 0.0143], ["N", 0.5045, 0.3354, 0.0146], ["N", 0.6672, 0.6655, 0.0114], ["N", 0.8322, 0.0026, 0.0135], ["N", 0.6697, 0.1698, 0.0146], ["N", 0.8363, 0.5059, 0.0143], ["N", 0.0026, 0.84, 0.0143], ["N", 0.0047, 0.3381, 0.0138], ["Ga", 0.1651, 0.6661, 0.0576], ["Ga", 0.3342, 0.0, 0.057], ["Ga", 0.1671, 0.1665, 0.0563], ["Ga", 0.3341, 0.4983, 0.0564], ["Ga", 0.5021, 0.8348, 0.057], ["Ga", 0.5008, 0.3336, 0.0564], ["Ga", 0.6667, 0.6661, 0.0551], ["Ga", 0.833, 0.0005, 0.0561], ["Ga", 0.6672, 0.1673, 0.0567], ["Ga", 0.8335, 0.5011, 0.0565], ["Ga", 1.0, 0.8343, 0.0565], ["Ga", 0.0007, 0.3342, 0.0562], ["N", 0.0, 0.5, 0.0705], ["N", 0.1667, 0.8333, 0.0705], ["N", 0.0, 0.0, 0.0705], ["N", 0.1667, 0.3333, 0.0705], ["N", 0.3333, 0.6667, 0.0705], ["N", 0.3333, 0.1667, 0.0705], ["N", 0.5, 0.5, 0.0705], ["N", 0.6667, 0.8333, 0.0705], ["N", 0.5, 0.0, 0.0705], ["N", 0.6667, 0.3333, 0.0705], ["N", 0.8333, 0.6667, 0.0705], ["N", 0.8333, 0.1667, 0.0705], ["Ga", 0.0, 0.5, 0.1131], ["Ga", 0.1667, 0.8333, 0.1131], ["Ga", 0.0, 0.0, 0.1131], ["Ga", 0.1667, 0.3333, 0.1131], ["Ga", 0.3333, 0.6667, 0.1131], ["Ga", 0.3333, 0.1667, 0.1131], ["Ga", 0.5, 0.5, 0.1131], ["Ga", 0.6667, 0.8333, 0.1131], ["Ga", 0.5, 0.0, 0.1131], ["Ga", 0.6667, 0.3333, 0.1131], ["Ga", 0.8333, 0.6667, 0.1131], ["Ga", 0.8333, 0.1667, 0.1131], ["N", 0.1667, 0.6667, 0.127], ["N", 0.3333, 1.0, 0.127], ["N", 0.1667, 0.1667, 0.127], ["N", 0.3333, 0.5, 0.127], ["N", 0.5, 0.8333, 0.127], ["N", 0.5, 0.3333, 0.127], ["N", 0.6667, 0.6667, 0.127], ["N", 0.8333, 1.0, 0.127], ["N", 0.6667, 0.1667, 0.127], ["N", 0.8333, 0.5, 0.127], ["N", 0.0, 0.8333, 0.127], ["N", 1.0, 0.3333, 0.127], ["Ga", 0.1667, 0.6667, 0.1696], ["Ga", 0.3333, 1.0, 0.1696], ["Ga", 0.1667, 0.1667, 0.1696], ["Ga", 0.3333, 0.5, 0.1696], ["Ga", 0.5, 0.8333, 0.1696], ["Ga", 0.5, 0.3333, 0.1696], ["Ga", 0.6667, 0.6667, 0.1696], ["Ga", 0.8333, 1.0, 0.1696], ["Ga", 0.6667, 0.1667, 0.1696], ["Ga", 0.8333, 0.5, 0.1696], ["Ga", 0.0, 0.8333, 0.1696], ["Ga", 1.0, 0.3333, 0.1696], ["N", 0.0, 0.5, 0.1835], ["N", 0.1667, 0.8333, 0.1835], ["N", 0.0, 0.0, 0.1835], ["N", 0.1667, 0.3333, 0.1835], ["N", 0.3333, 0.6667, 0.1835], ["N", 0.3333, 0.1667, 0.1835], ["N", 0.5, 0.5, 0.1835], ["N", 0.6667, 0.8333, 0.1835], ["N", 0.5, 0.0, 0.1835], ["N", 0.6667, 0.3333, 0.1835], ["N", 0.8333, 0.6667, 0.1835], ["N", 0.8333, 0.1667, 0.1835], ["Ga", 0.0, 0.5, 0.2261], ["Ga", 0.1667, 0.8333, 0.2261], ["Ga", 0.0, 0.0, 0.2261], ["Ga", 0.1667, 0.3333, 0.2261], ["Ga", 0.3333, 0.6667, 0.2261], ["Ga", 0.3333, 0.1667, 0.2261], ["Ga", 0.5, 0.5, 0.2261], ["Ga", 0.6667, 0.8333, 0.2261], ["Ga", 0.5, 0.0, 0.2261], ["Ga", 0.6667, 0.3333, 0.2261], ["Ga", 0.8333, 0.6667, 0.2261], ["Ga", 0.8333, 0.1667, 0.2261], ["N", 0.1667, 0.6667, 0.2401], ["N", 0.3333, 1.0, 0.2401], ["N", 0.1667, 0.1667, 0.2401], ["N", 0.3333, 0.5, 0.2401], ["N", 0.5, 0.8333, 0.2401], ["N", 0.5, 0.3333, 0.2401], ["N", 0.6667, 0.6667, 0.2401], ["N", 0.8333, 1.0, 0.2401], ["N", 0.6667, 0.1667, 0.2401], ["N", 0.8333, 0.5, 0.2401], ["N", 0.0, 0.8333, 0.2401], ["N", 1.0, 0.3333, 0.2401], ["H", 0.3333, 1.0, 0.2623], ["H", 0.1667, 0.1667, 0.2623], ["H", 0.3333, 0.5, 0.2623], ["H", 0.5, 0.8333, 0.2623], ["H", 0.6667, 0.6667, 0.2623], ["H", 0.6667, 0.1667, 0.2623], ["H", 0.8333, 0.5, 0.2623], ["H", 0.0, 0.8333, 0.2623], ["H", 1.0, 0.3333, 0.2623], ["Nb", 0.5614, 0.5798, 0.8283], ["Al", 0.3989, 0.2112, 0.7211], ["O", 0.8432, 0.9578, 0.8598], ["O", 0.368, 0.5715, 0.7425], ["O", 0.9235, 0.8664, 0.8124], ["O", 0.8119, 0.3009, 0.7022], ["Al", 0.6427, 0.2109, 0.7651], ["Al", 0.895, 0.2124, 0.7209], ["O", 0.2834, 0.3318, 0.7578], ["O", 0.4721, 0.4344, 0.9575], ["O", 0.9729, 0.5684, 0.776], ["O", 0.37, 0.0619, 0.6958], ["O", 0.5265, 0.6056, 0.6981], ["O", 0.7936, 0.6893, 0.6481], ["Al", 0.38, 0.7254, 0.7894], ["O", 0.8738, 0.2197, 0.9606], ["Al", 0.853, 0.3045, 0.665], ["Al", 0.3234, 0.4131, 0.9353], ["O", 0.6816, 0.3356, 0.9601], ["O", 0.8641, 0.8697, 0.908], ["O", 0.8623, 0.5695, 0.6975], ["Al", 0.4678, 0.0124, 0.8178], ["Al", 0.287, 0.6807, 0.726], ["O", 0.562, 0.306, 0.6992], ["O", 0.1718, 0.8067, 0.964], ["O", 0.3807, 0.1076, 0.8111], ["O", 0.64, 0.7687, 0.8209], ["O", 0.1419, 0.0631, 0.8839], ["O", 0.5534, 0.9887, 0.9639], ["O", 0.4372, 0.5459, 0.8619], ["O", 0.7847, 0.0457, 0.8022], ["O", 0.9777, 0.1691, 0.9062], ["O", 0.6047, 0.8002, 0.6516], ["O", 0.0621, 0.303, 0.7382], ["Al", 0.1035, 0.2188, 0.7691], ["O", 0.0424, 0.718, 0.8401], ["Al", 0.7365, 0.4035, 0.7124], ["O", 0.3075, 0.664, 0.6514], ["O", 0.3415, 0.5639, 0.9224], ["O", 0.749, 0.5688, 0.8104], ["Al", 0.9017, 0.9194, 0.7273], ["O", 0.951, 0.7986, 0.7524], ["Al", 0.9998, 0.1835, 0.9439], ["O", 0.9989, 0.4646, 0.6496], ["Al", 0.3203, 0.2308, 0.8196], ["O", 0.1384, 0.4024, 0.8728], ["O", 0.3217, 0.3178, 0.7028], ["Nb", 0.9346, 0.7412, 0.679], ["Al", 0.2416, 0.4012, 0.7245], ["O", 0.9696, 0.514, 0.9601], ["O", 0.6913, 0.0589, 0.9109], ["O", 0.08, 0.7277, 0.9095], ["O", 0.0449, 0.9074, 0.7013], ["O", 0.0124, 0.2904, 0.6809], ["Al", 0.4186, 0.4815, 0.7734], ["O", 0.0614, 0.3285, 0.7929], ["O", 0.1358, 0.539, 0.8216], ["Al", 0.6743, 0.9828, 0.768], ["Al", 0.7342, 0.7975, 0.8797], ["Al", 0.7585, 0.1773, 0.823], ["O", 0.7354, 0.8796, 0.7453], ["O", 0.464, 0.4047, 0.8055], ["Al", 0.1508, 0.4691, 0.6678], ["O", 0.1654, 0.3166, 0.9582], ["O", 0.5138, 0.8129, 0.7643], ["Al", 0.076, 0.74, 0.7582], ["Al", 0.8059, 0.9242, 0.8219], ["O", 0.5025, 0.2436, 0.9113], ["Al", 0.8393, 0.3502, 0.943], ["Al", 0.5045, 0.1662, 0.6698], ["Al", 0.9417, 0.1121, 0.6699], ["O", 0.8805, 0.7157, 0.9585], ["O", 0.238, 0.0704, 0.7383], ["Al", 0.2133, 0.9437, 0.7125], ["O", 0.7402, 0.6695, 0.8582], ["Al", 0.851, 0.85, 0.9451], ["O", 0.6806, 0.2862, 0.6509], ["Al", 0.0927, 0.3624, 0.8323], ["Al", 0.2842, 0.3727, 0.8701], ["Al", 0.5102, 0.2922, 0.9466], ["Al", 0.3731, 0.3605, 0.666], ["Al", 0.7908, 0.4725, 0.785], ["O", 0.4445, 0.795, 0.7061], ["O", 0.174, 0.8906, 0.7805], ["O", 0.3873, 0.2161, 0.65], ["O", 0.3974, 0.2651, 0.8561], ["Al", 0.3953, 0.6685, 0.8916], ["O", 0.8198, 0.1417, 0.6483], ["O", 0.1828, 0.1278, 0.7928], ["O", 0.976, 0.0207, 0.9596], ["O", 0.3695, 0.1536, 0.9631], ["Nb", 0.574, 0.7071, 0.7329], ["O", 0.5895, 0.5839, 0.758], ["Al", 0.0339, 0.9374, 0.7805], ["O", 0.8854, 0.3642, 0.9079], ["O", 0.2313, 0.3773, 0.6493], ["Nb", 0.5804, 0.9104, 0.9297], ["O", 0.2232, 0.6494, 0.7664], ["O", 0.2042, 0.5257, 0.7035], ["O", 0.4868, 0.9873, 0.6533], ["O", 0.183, 0.7756, 0.7248], ["O", 0.3486, 0.8211, 0.8169], ["O", 0.2749, 0.7026, 0.8711], ["O", 0.75, 0.1438, 0.7473], ["O", 0.4079, 0.5883, 0.802], ["Al", 0.0288, 0.6887, 0.9444], ["Nb", 0.3422, 0.1484, 0.8879], ["Al", 0.9752, 0.0276, 0.8872], ["O", 0.0768, 0.7757, 0.6514], ["Al", 0.1905, 0.7026, 0.8379], ["O", 0.5586, 0.0438, 0.784], ["O", 0.8881, 0.0562, 0.7055], ["O", 0.6048, 0.0826, 0.8419], ["O", 0.3929, 0.8207, 0.9169], ["O", 0.9985, 0.0191, 0.6499], ["Al", 0.6425, 0.6741, 0.6688], ["Al", 0.2484, 0.8092, 0.8971], ["Al", 0.4584, 0.816, 0.6679], ["O", 0.4741, 0.1929, 0.7555], ["O", 0.3262, 0.9765, 0.8815], ["O", 0.7853, 0.7752, 0.6975], ["O", 0.5205, 0.5063, 0.6493], ["O", 0.5828, 0.7744, 0.8959], ["O", 0.9869, 0.0424, 0.7586], ["O", 0.3027, 0.3111, 0.905], ["Al", 0.0846, 0.4985, 0.7845], ["O", 0.9114, 0.2609, 0.8465], ["O", 0.212, 0.2968, 0.8355], ["Al", 0.3081, 0.074, 0.7742], ["Al", 0.8857, 0.7057, 0.8319], ["Al", 0.9615, 0.3035, 0.8843], ["O", 0.6894, 0.8326, 0.9574], ["O", 0.7257, 0.3958, 0.7505], ["O", 0.7537, 0.3048, 0.7985]]}, "definitions": "The barrier for holes is the channel's valence edge less the insulator's, and that for electrons is the insulator's conduction edge less the channel's. By our own rule, the glass's valence edge passes over one filled level for every 20 anions, which in oxides usually puts it 0.2 to 0.7 eV under the highest, and with nitrogen can put it further. Its conduction edge passes over up to as many empty levels that are spread over fewer than ten atoms.", "run_times": ["r²SCAN and HSE06 on the channel's crystal (4 atoms): 11 s on 16 vCPUs (Intel Xeon).", "melt, quench and vibrations of the glass with PET-MAD, 6 runs (120 atoms): 2,654 to 5,078 s each on 4 vCPUs (AMD EPYC).", "r²SCAN relaxation of the glass in the DFT code, 6 runs (120 atoms): 116 to 517 s each on 16 vCPUs (AMD EPYC, Intel Xeon).", "levels of the glass in the DFT code, once with HSE06 and twice with dielectric-dependent PBE0, 6 runs (120 atoms): 138 to 268 s each on 16 vCPUs (AMD EPYC).", "melt and quench of the insulator on the channel with PET-MAD, 10 runs (302 atoms): 1,630 to 3,047 s each on 16 vCPUs (AMD EPYC).", "r²SCAN relaxation of the stack in the DFT code, 10 runs (392 atoms): 337 to 1,024 s each on 16 vCPUs (AMD EPYC, Intel Xeon)."]}